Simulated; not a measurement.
{"formula": "KFeSe2", "space_group": "C2/c", "property": "Bader charges", "method": {"name": "r²SCAN+rVV10, with Bader's analysis of the density", "program": "our DFT code", "known_error": "In our tests on over 100 crystals, our DFT code's and VASP's mean charges of an element differed by 0.01 e in the median, and by about 0.3 e at most, in perchlorates, where our DFT code's match a calculation with all the electrons."}, "notes": ["A Bader charge is not an oxidation state: in a salt it's usually smaller, and in an alloy it also counts how the atoms share the space.", "Our own script averages the atoms' charges, and gives any maximum of the density on a bond between two like atoms of a non-metal or metalloid to those atoms.", "The remaining notes are on the crystal's structure and ground state.", "Without a U, the gap in r²SCAN+rVV10 of a compound with moments on an open d shell can be several times too narrow.", "r²SCAN+rVV10 can choose the wrong magnetic order, or give one to a crystal that really has none."], "structure": {"cell": {"a": 7.244, "b": 11.594, "c": 5.636, "beta": 113.94}, "sites": [["K", "4e", 0, 0.1382, 0.25], ["Fe", "4e", 0, 0.5037, 0.25], ["Se", "8f", 0.2027, 0.3855, 0.1116]], "relaxed_in": "r²SCAN+rVV10", "starting_structure": "a calculated one from the Materials Project"}, "values": {"mean_charges_e": {"K": 0.83, "Fe": 0.94, "Se": -0.88}, "mean_basin_volumes_Å3": {"K": 22.0, "Fe": 12.8, "Se": 36.7}}, "ground_state": {"method": "r²SCAN+rVV10", "program": "our DFT code", "energy_above_hull_meV_per_atom": 0, "magnetic_order": "antiferromagnetic"}, "run_times": {"this_property": ["Our DFT code, r²SCAN+rVV10 single point with Bader charges (8 atoms, 200 k-points, spin-polarised): 42 s on 16 vCPUs (AMD EPYC)."]}}